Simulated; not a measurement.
{"formula": "CaAsP", "space_group": "C2", "property": "dielectric response", "method": {"name": "r²SCAN perturbation theory, at 0 K", "program": "dft", "known_error": "In our tests against measurements, in r²SCAN, electronic permittivities of main-group and closed-shell compounds were typically 4% too high (65 crystals), and static ones under 20 were 4% off (85, mostly measured at room temperature)."}, "notes": ["In our tests on crystals that have gaps under 1.5 eV and no Pb or Bi, the electronic permittivity was up to 40% off.", "The indices and the reflectance, at normal incidence, hold well below the gap and above the vibrations, and the polarisability is by Clausius and Mossotti's relation. A single permittivity is a mean over directions, and the single index and the reflectance follow from the mean electronic permittivity. The principal indices are listed lowest first, and the birefringence is their spread.", "Tensors have x along a and y in the plane of a and b, and a Born tensor is that of the atom at its site's listed position, with a row for each direction of the field. An element's sites are numbered in the structure's order.", "The listed frequencies are harmonic, at Γ and transverse, with each degenerate set given once. Stability away from Γ wasn't calculated.", "The static permittivity is for a cell that keeps its shape, so it leaves out any part from a piezoelectric strain."], "caution": "Some of these results are doubtful; see the notes after them.", "structure": {"cell": {"a": 5.519, "b": 9.567, "c": 5.728, "beta": 114.66}, "sites": [["Ca", "2a", 0, 0, 0], ["Ca", "2b", 0, 0.265, 0.5], ["As", "4c", 0.0989, 0.5262, 0.2354], ["P", "4c", 0.0879, 0.7419, 0.7132]], "relaxed_in": "r²SCAN", "starting_structure": "a calculated one from the Alexandria database"}, "values": {"static_permittivity": 17.3, "electronic_permittivity": 11.9, "ionic_permittivity": 5.41, "refractive_index": 3.45, "principal_refractive_indices": [3.03, 3.564, 3.715], "birefringence": 0.685, "reflectance_below_the_gap": 0.303, "electronic_polarisability_Å3_per_formula_unit": 12.9, "static_permittivity_tensor": [[13.5, 0, -1.4], [0, 18.7, 0], [-1.4, 0, 19.7]], "electronic_permittivity_tensor": [[10.3, 0, -1.6], [0, 13.8, 0], [-1.6, 0, 11.6]], "born_charges_e": [{"site": "Ca1", "mean": 2.44, "tensor": [[2.7, 0, 0], [0, 2.12, 0], [0.09, 0, 2.49]]}, {"site": "Ca2", "mean": 2.24, "tensor": [[2.71, 0, 0.16], [0, 2.12, 0], [0.11, 0, 1.89]]}, {"site": "As", "mean": -0.98, "tensor": [[-1.23, -0.45, -0.12], [-0.47, -0.84, 0.1], [-0.08, -0.08, -0.87]]}, {"site": "P", "mean": -1.36, "tensor": [[-1.48, 0.34, 0.04], [0.41, -1.28, -0.18], [-0.01, 0.03, -1.32]]}], "infrared_active_frequencies_cm-1": [114, 119, 121, 135, 143, 167, 192, 197, 213, 224, 247, 251, 308, 336, 417], "permittivity_that_each_adds": [0.61, 0.42, 1.52, 0.36, 0.54, 0.03, 0.49, 0.16, 0.14, 0.18, 0.0, 0.92, 0.02, 0.01, 0.0], "other_optical_frequencies_cm-1": [], "highest_polar_longitudinal_frequency_cm-1": 417}, "ground_state": {"method": "r²SCAN", "program": "dft", "energy_above_hull_meV_per_atom": 60, "magnetic_order": "none"}, "notes_on_the_results": {"notes": ["The k-mesh may be coarse for the vibrations. It wasn't refined further, since a small error in their forces would change the static permittivity by under 4%.", "The least direct gap is only 0.93 eV in r²SCAN, whose gaps are usually too narrow, so the electronic permittivity and the figures that grow with it may be too large. In our tests r²SCAN's ε∞ was 7% above measurement in GaAs, but 29% in Cu₂O, whose band edge has d states.", "Of the 5.41 that the ions add to the mean permittivity, 1.52 comes from the vibration at 121 cm⁻¹ (kinetic energy 56% Ca and 37% As), 0.92 from that at 251 cm⁻¹ (55% Ca and 42% P) and 0.61 from that at 114 cm⁻¹ (65% As, 19% P and 16% Ca). The polar vibrations' mean frequency, weighted by what each adds and taken over inverse squares, is 143 cm⁻¹.", "The lowest optical vibration's kinetic energy is 65% As, 19% P and 16% Ca, and the highest one's 100% P.", "The remaining notes are on the crystal's structure and ground state.", "At its size, the gap in r²SCAN is typically 20 to 40% too narrow, by our tests, and can be under half the real one."]}, "run_times": {"this_property": ["r²SCAN DFPT Γ-point phonons, permittivity and Born charges with their ground state (6 atoms, 180 k-points, further k-points of its own for the field's response): 42 s on 16 vCPUs (AMD EPYC)."]}}